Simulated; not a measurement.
{"series": "Zr(CH3O)* + H* → Zr* + CH3OH*, on the clean faces of conductors", "what_changes": "the face", "about": "These values are gathered from the members' own records, and the series may have further members that aren't given here. A pair of members is compared in the methods that have both. The methods disagree on it if two put it in opposite orders, each by more than any stated margin, and it's otherwise too close to tell if one is within that margin. Signs are counted likewise. A percentage is null where the mean size is within the margin. Agreement between methods doesn't show that they're right.", "quantities": [{"quantity": "the reaction's energy, in eV", "methods_and_checks": ["Plane-wave PAW DFT. rev-vdW-DF2 made the structures and vibrations, from starts that learned potentials proposed, and r²SCAN+rVV10, optB88-vdW and RPBE are single points on those structures. optB88-vdW is close kin to rev-vdW-DF2, so their agreement shows little, and RPBE has no dispersion, so it binds large fragments too weakly. A star marks what is adsorbed. Each fragment is alone in its cell on a clean face, where a film that grows is crowded and rough. Energies are electronic, with no zero-point energy unless they say so. Against 9 binding energies of H, O and small molecules on Ru, Rh and Ir, derived from measurements, the mean absolute error was 0.33 eV (29% of the mean size) in rev-vdW-DF2, 0.49 (43%) in r²SCAN+rVV10, 0.33 (29%) in optB88-vdW and 0.29 (25%) in RPBE. In rev-vdW-DF2, all of them were too strong. RPBE's error is mostly that of NH₃ and two alkanes, which it binds too weakly or not at all. In rev-vdW-DF2, 7 differences between them of over 0.2 eV (0.61 on average) were 25% off, and 100% had the right sign. So rev-vdW-DF2 missed our pass mark (0.2 eV and 25%, with differences under 50% off and 85% right in sign). Trends between faces are barely tested. No measured case had a halogen, a precursor or a large ligand, or was on Mo or a compound. In all 26 whole reactions that were checked against tabulated enthalpies (of metal halides, carbonyls and RuO₄), all four methods put the way from the gaseous precursor to the film too far uphill, by a mean 1.6 to 1.9 eV a molecule (47% to 57% of the mean size). Their spread doesn't show this error, and how it's shared among the steps is unknown."], "members": [{"member": "D0₂₃-ZrAl₃(110)", "rev-vdW-DF2": 1.79, "r²SCAN+rVV10": 1.78, "optB88-vdW": 1.85, "RPBE": 1.86}, {"member": "ZrSi₂(021)", "rev-vdW-DF2": 1.92, "r²SCAN+rVV10": 2.03, "optB88-vdW": 1.97, "RPBE": 2.08}], "agreement": {"margin": 0.05, "all methods but RPBE": {"on_each_member's_sign": {"agree": 2, "disagree": 0}, "on_each_pair's_order": {"agree": 1, "disagree": 0}}, "all methods": {"on_each_member's_sign": {"agree": 2, "disagree": 0}, "on_each_pair's_order": {"agree": 1, "disagree": 0}}, "r²SCAN+rVV10 against rev-vdW-DF2": {"on_each_member's_sign": {"agree": 2, "disagree": 0}, "on_each_pair's_order": {"agree": 1, "disagree": 0}, "mean_difference": 0.05, "mean_absolute_difference_as_percent_of_the_mean_size": 3.2, "mean_absolute_difference_in_changes_between_members_as_percent_of_their_mean_size": 92.3}, "optB88-vdW against rev-vdW-DF2": {"on_each_member's_sign": {"agree": 2, "disagree": 0}, "on_each_pair's_order": {"agree": 1, "disagree": 0}, "mean_difference": 0.055, "mean_absolute_difference_as_percent_of_the_mean_size": 3.0, "mean_absolute_difference_in_changes_between_members_as_percent_of_their_mean_size": 7.7}, "RPBE against rev-vdW-DF2": {"on_each_member's_sign": {"agree": 2, "disagree": 0}, "on_each_pair's_order": {"agree": 1, "disagree": 0}, "mean_difference": 0.115, "mean_absolute_difference_as_percent_of_the_mean_size": 6.2, "mean_absolute_difference_in_changes_between_members_as_percent_of_their_mean_size": 69.2}}}, {"quantity": "the barrier, as the rise from the reactants to the highest of them, the top and the products, in eV", "methods_and_checks": ["Plane-wave PAW DFT. rev-vdW-DF2 made the structures and vibrations, from starts that learned potentials proposed, and r²SCAN+rVV10, optB88-vdW and RPBE are single points on those structures. optB88-vdW is close kin to rev-vdW-DF2, so their agreement shows little, and RPBE has no dispersion, so it binds large fragments too weakly. A star marks what is adsorbed. Each fragment is alone in its cell on a clean face, where a film that grows is crowded and rough. Energies are electronic, with no zero-point energy unless they say so. Against 15 barriers of small molecules on Ru, Rh, Ir and NiAl, derived from measurements (three are those of functionals that match molecular beams, one of them RPBE), the mean absolute error was 0.41 eV (46% of the mean size) in rev-vdW-DF2, 0.50 (55%) in r²SCAN+rVV10, 0.35 (39%) in optB88-vdW and 0.16 (18%) in RPBE. On average rev-vdW-DF2 put the 7 from the gas 0.56 eV (77%) too low, the 5 splittings on the surface 0.29 eV (31%) too low and the 3 recombinations 0.28 eV (22%) too high. In rev-vdW-DF2, 29 differences between them of over 0.2 eV (0.87 on average) were 58% off, and 86% had the right sign. So rev-vdW-DF2 missed our pass mark (0.2 eV and 25%, with differences under 50% off and 85% right in sign). RPBE met it. Trends between faces are barely tested. No measured case had a halogen, a precursor or a large ligand, or was on Mo or a silicide. In all 26 whole reactions that were checked against tabulated enthalpies (of metal halides, carbonyls and RuO₄), all four methods put the way from the gaseous precursor to the film too far uphill, by a mean 1.6 to 1.9 eV a molecule (47% to 57% of the mean size). Their spread doesn't show this error, and how it's shared among the steps is unknown."], "members": [{"member": "D0₂₃-ZrAl₃(110)", "rev-vdW-DF2": 2.15, "r²SCAN+rVV10": 2.19, "optB88-vdW": 2.21, "RPBE": 2.2}, {"member": "ZrSi₂(021)", "note": "On the lowest proposed path DFT couldn't converge this step's saddle, so the barrier is only an estimate, which may be too high or too low. ", "rev-vdW-DF2": 2.31, "r²SCAN+rVV10": 2.43, "optB88-vdW": 2.34, "RPBE": 2.19}], "agreement": {"margin": 0.05, "all methods but RPBE": {"on_each_member's_sign": {"agree": 2, "disagree": 0}, "on_each_pair's_order": {"agree": 1, "disagree": 0}}, "all methods": {"on_each_member's_sign": {"agree": 2, "disagree": 0}, "on_each_pair's_order": {"agree": 0, "disagree": 0, "too_close_to_tell": 1}}, "r²SCAN+rVV10 against rev-vdW-DF2": {"on_each_member's_sign": {"agree": 2, "disagree": 0}, "on_each_pair's_order": {"agree": 1, "disagree": 0}, "mean_difference": 0.08, "mean_absolute_difference_as_percent_of_the_mean_size": 3.6, "mean_absolute_difference_in_changes_between_members_as_percent_of_their_mean_size": 50.0}, "optB88-vdW against rev-vdW-DF2": {"on_each_member's_sign": {"agree": 2, "disagree": 0}, "on_each_pair's_order": {"agree": 1, "disagree": 0}, "mean_difference": 0.045, "mean_absolute_difference_as_percent_of_the_mean_size": 2.0, "mean_absolute_difference_in_changes_between_members_as_percent_of_their_mean_size": 18.8}, "RPBE against rev-vdW-DF2": {"on_each_member's_sign": {"agree": 2, "disagree": 0}, "on_each_pair's_order": {"agree": 0, "disagree": 0, "too_close_to_tell": 1}, "mean_difference": -0.035, "mean_absolute_difference_as_percent_of_the_mean_size": 3.8, "mean_absolute_difference_in_changes_between_members_as_percent_of_their_mean_size": 106.3}}}]}